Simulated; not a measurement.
{"material": "amorphous Al₀.₅Ho₀.₅O₀.₉₁N₀.₃₉ on GaN", "family": "amorphous insulators on GaN and silicon carbide", "design": {"channel": "GaN", "host": "Al", "guest": "Ho", "share": 0.5, "nitrogen": 0.3}, "what": "one cell of amorphous Al₀.₅Ho₀.₅O₀.₉₁N₀.₃₉", "formula": "Al25Ho25N20O45", "method": "Quenched from the melt with the learned potential PET-MAD, which also gave the vibrations, and relaxed with its cell in r²SCAN (our DFT code). The gap with vibrations is from one snapshot, so its difference from the gap at rest is noisy. A gap is at Γ. It passes over one filled level for every 20 anions, and up to as many empty ones that are spread over fewer than ten atoms. The optical permittivity is from r²SCAN in VASP.", "check_against_measurements": {"summary": "Barriers for holes were compared with 18 photoemission values from three groups, mostly of simple oxides on GaN. A change of insulator within one group's values was 0.63 eV off, against 1.03 eV for predicting no change, but among the metal oxides alone it was hardly better than predicting no change. Barriers for electrons failed the same check (1.6 eV off, no better than no change), and oxynitrides, the interface's own dipole and the other properties are unchecked.", "properties": {"barrier for holes": {"bar": "missed, with an error in a change of 0.63 eV, where 0.5 was allowed and predicting no change gives 1.03", "least_change_taken_as_resolved": "0.65 eV"}}, "failed": {"barrier for electrons": "an error in a change of 1.63 eV, against a bar of 0.50 and 1.60 for predicting no change"}}, "known_limit": "Against 12 measured cases on GaN and SiC, ten of this method's conduction edges were within about 0.8 eV, as often high as low. MgO's was about 3 eV too low, and that of an oxide of Al and Ti 1.5 eV too high. So a change in the barrier for electrons between insulators was no better than predicting none. Where our DFT code holds a lanthanide's 4f shell in the core, it uses pslibrary's PAW files with an added f projector. That projector was set by agreement with VASP, so a repeat in VASP isn't wholly independent.", "caveats": ["The learned potential treated Ho as Y. DFT has Ho with its 4f shell in the core, so the edges leave out any 4f levels.", "By our own rule, a cell is partly crystallised if its cations' strongest Bragg peak is over half a perfect crystal's. Glassy ones have 0.15 to 0.4 of it, and some lie between.", "The hybrid's gaps of these glasses can miss those of real films by about 2 eV either way. Silica's is 9.9 eV against a measured 8.9 (Afanas'ev and Stesmans, 2000), and MgO's barriers on GaN are 2.3 eV for holes and 0.1 for electrons, against a measured 1.2 and 2.8 (Supardan and colleagues, 2019)."], "quench_ps": 13.8, "partly_crystallised": false, "density_g_cm3": 6.314, "optical_permittivity_zz": 4.002, "gap_ev": {"r2scan": 3.093, "hse06": 3.865, "dielectric_dependent_pbe0": 4.59, "dielectric_dependent_pbe0_with_vibrations": 4.511}, "cations": {"Al": {"anions_around": 4.12, "median_bond_angstrom": 1.83}, "Ho": {"anions_around": 6.04, "median_bond_angstrom": 2.305}}, "largest_force_left_ev_angstrom": 0.021, "structure_from_learned_potential": {"lattice_angstrom": [[11.593, 0.0, 0.0], [0.0, 11.593, 0.0], [0.0, 0.0, 11.593]], "sites_fractional": [["N", 0.7222, 0.4002, 0.9107], ["Ho", 0.8476, 0.9387, 0.4478], ["Ho", 0.7059, 0.6163, 0.1266], ["O", 0.2534, 0.0305, 0.0062], ["Ho", 0.4871, 0.2678, 0.1825], ["N", 0.8046, 0.959, 0.6599], ["Ho", 0.3635, 0.0042, 0.5748], ["Al", 0.908, 0.3813, 0.2986], ["O", 0.7167, 0.9823, 0.2993], ["N", 0.0265, 0.9944, 0.1378], ["N", 0.5797, 0.0365, 0.7323], ["O", 0.3111, 0.5469, 0.4355], ["O", 0.8251, 0.5624, 0.4904], ["O", 0.5526, 0.4644, 0.4331], ["N", 0.5043, 0.9846, 0.009], ["Ho", 0.408, 0.5704, 0.2744], ["Ho", 0.6397, 0.8669, 0.658], ["O", 0.6785, 0.6193, 0.3147], ["O", 0.1855, 0.0833, 0.5709], ["Ho", 0.6662, 0.9888, 0.111], ["Al", 0.9125, 0.5713, 0.616], ["Al", 0.3603, 0.9255, 0.0251], ["Ho", 0.5912, 0.1431, 0.5481], ["Ho", 0.9906, 0.5376, 0.0366], ["Al", 0.5883, 0.4394, 0.996], ["O", 0.3183, 0.6039, 0.1132], ["Al", 0.0088, 0.1134, 0.2496], ["Al", 0.0701, 0.4012, 0.4741], ["Al", 0.1863, 0.0121, 0.148], ["Ho", 0.1635, 0.5331, 0.7323], ["N", 0.0863, 0.7163, 0.0465], ["O", 0.0353, 0.8974, 0.6201], ["O", 0.1784, 0.7285, 0.2781], ["O", 0.859, 0.4714, 0.165], ["N", 0.4934, 0.3357, 0.9107], ["Al", 0.6108, 0.3548, 0.7958], ["O", 0.6909, 0.785, 0.8432], ["O", 0.1976, 0.7337, 0.5279], ["O", 0.8187, 0.9092, 0.0377], ["Ho", 0.9605, 0.8201, 0.1636], ["N", 0.9141, 0.7592, 0.348], ["Al", 0.0586, 0.7299, 0.8892], ["N", 0.5865, 0.4916, 0.7073], ["O", 0.3623, 0.8098, 0.917], ["Al", 0.7347, 0.0864, 0.7452], ["N", 0.0567, 0.5254, 0.572], ["N", 0.5872, 0.4395, 0.1639], ["O", 0.2604, 0.9512, 0.4119], ["Ho", 0.7261, 0.5788, 0.8228], ["Al", 0.2211, 0.7237, 0.1263], ["Al", 0.3414, 0.6799, 0.5013], ["Al", 0.9294, 0.1824, 0.5092], ["N", 0.6908, 0.2534, 0.6911], ["O", 0.7574, 0.3754, 0.3535], ["O", 0.0259, 0.5817, 0.8547], ["Ho", 0.1969, 0.3195, 0.2225], ["O", 0.6161, 0.7947, 0.1488], ["Al", 0.3266, 0.7427, 0.7835], ["Ho", 0.736, 0.1816, 0.3095], ["O", 0.3405, 0.5856, 0.8273], ["O", 0.3625, 0.3797, 0.2854], ["Ho", 0.8059, 0.3066, 0.0625], ["Ho", 0.9617, 0.0253, 0.9454], ["N", 0.4106, 0.751, 0.3752], ["O", 0.0942, 0.1754, 0.9534], ["Al", 0.1664, 0.8229, 0.6441], ["Al", 0.06, 0.0525, 0.6601], ["O", 0.941, 0.3233, 0.4537], ["O", 0.3043, 0.8724, 0.6895], ["O", 0.3274, 0.2869, 0.0852], ["O", 0.6656, 0.1809, 0.1281], ["O", 0.7812, 0.1355, 0.4859], ["Ho", 0.3886, 0.3681, 0.4696], ["O", 0.7075, 0.7912, 0.4794], ["Al", 0.4348, 0.5324, 0.7099], ["O", 0.5362, 0.9583, 0.5036], ["Ho", 0.5805, 0.8389, 0.3505], ["O", 0.3336, 0.4309, 0.6521], ["O", 0.4046, 0.1959, 0.5707], ["Ho", 0.5431, 0.7761, 0.9691], ["O", 0.312, 0.1361, 0.7938], ["O", 0.8357, 0.4691, 0.697], ["O", 0.0502, 0.459, 0.3254], ["Ho", 0.4829, 0.1277, 0.8744], ["N", 0.5873, 0.5957, 0.9726], ["Ho", 0.327, 0.444, 0.9766], ["O", 0.8152, 0.1276, 0.8731], ["N", 0.9962, 0.0672, 0.4104], ["Al", 0.0974, 0.3224, 0.948], ["N", 0.1766, 0.1293, 0.2621], ["Al", 0.9103, 0.8487, 0.7054], ["O", 0.8395, 0.6725, 0.0053], ["O", 0.1668, 0.7321, 0.7717], ["O", 0.8716, 0.7055, 0.6725], ["O", 0.1943, 0.3158, 0.4788], ["O", 0.1033, 0.0152, 0.8011], ["Al", 0.8189, 0.8036, 0.9286], ["Al", 0.6439, 0.4634, 0.3119], ["Ho", 0.2383, 0.2577, 0.664], ["Al", 0.2901, 0.8359, 0.3156], ["O", 0.4055, 0.675, 0.6452], ["Al", 0.2003, 0.0937, 0.8827], ["N", 0.9868, 0.1907, 0.6578], ["N", 0.2881, 0.8767, 0.1592], ["Ho", 0.8723, 0.301, 0.7774], ["O", 0.5558, 0.2183, 0.3636], ["O", 0.1417, 0.4172, 0.0596], ["Ho", 0.071, 0.6466, 0.4047], ["Ho", 0.7035, 0.4246, 0.5583], ["Al", 0.1576, 0.0674, 0.4129], ["O", 0.9522, 0.3583, 0.9444], ["N", 0.9514, 0.8425, 0.8572], ["Al", 0.7886, 0.6811, 0.4066], ["N", 0.9154, 0.2386, 0.2185], ["O", 0.1858, 0.3683, 0.8322]]}, "structure_after_r2scan": {"lattice_angstrom": [[11.827, 0.33, 0.102], [0.33, 11.457, -0.318], [0.102, -0.318, 11.271]], "sites_fractional": [["N", 0.7181, 0.406, 0.9174], ["Ho", 0.8475, 0.9457, 0.4518], ["Ho", 0.7097, 0.619, 0.1297], ["O", 0.2409, 0.0128, 0.995], ["Ho", 0.4904, 0.2731, 0.1741], ["N", 0.804, 0.9679, 0.6684], ["Ho", 0.363, 0.9963, 0.5742], ["Al", 0.9033, 0.3833, 0.2944], ["O", 0.7164, 0.9872, 0.3069], ["N", 0.0206, 0.9879, 0.1298], ["N", 0.5837, 0.051, 0.7524], ["O", 0.3105, 0.5468, 0.4414], ["O", 0.822, 0.5574, 0.4889], ["O", 0.549, 0.4714, 0.4442], ["N", 0.4924, 0.9961, 0.0318], ["Ho", 0.3922, 0.5668, 0.2695], ["Ho", 0.6481, 0.8763, 0.6679], ["O", 0.6804, 0.6316, 0.3228], ["O", 0.1853, 0.0842, 0.5687], ["Ho", 0.6591, 0.9945, 0.1218], ["Al", 0.9111, 0.5686, 0.6133], ["Al", 0.3591, 0.9236, 0.0297], ["Ho", 0.5886, 0.1399, 0.5534], ["Ho", 0.9901, 0.5335, 0.0423], ["Al", 0.5816, 0.4517, 0.0043], ["O", 0.3104, 0.5862, 0.1], ["Al", 0.0042, 0.1123, 0.2477], ["Al", 0.0704, 0.3989, 0.4643], ["Al", 0.1754, 0.9985, 0.1411], ["Ho", 0.1698, 0.5373, 0.7239], ["N", 0.0806, 0.7129, 0.0575], ["O", 0.0271, 0.8939, 0.6065], ["O", 0.2069, 0.7093, 0.2858], ["O", 0.8556, 0.4724, 0.1643], ["N", 0.4959, 0.3402, 0.9178], ["Al", 0.6123, 0.3523, 0.8009], ["O", 0.6947, 0.7851, 0.8431], ["O", 0.2003, 0.7426, 0.5424], ["O", 0.8102, 0.924, 0.0321], ["Ho", 0.9427, 0.822, 0.1586], ["N", 0.9202, 0.7554, 0.3464], ["Al", 0.0595, 0.7263, 0.896], ["N", 0.5862, 0.4864, 0.7109], ["O", 0.3811, 0.8067, 0.9168], ["Al", 0.7323, 0.1002, 0.7586], ["N", 0.0573, 0.528, 0.5676], ["N", 0.5714, 0.4546, 0.1731], ["O", 0.27, 0.9573, 0.4047], ["Ho", 0.7136, 0.5769, 0.8226], ["Al", 0.2179, 0.7151, 0.1255], ["Al", 0.3429, 0.6828, 0.5079], ["Al", 0.9267, 0.1884, 0.5059], ["N", 0.6966, 0.2525, 0.6915], ["O", 0.7506, 0.3825, 0.3501], ["O", 0.035, 0.5778, 0.8559], ["Ho", 0.2016, 0.3097, 0.2133], ["O", 0.6259, 0.8028, 0.1552], ["Al", 0.3312, 0.739, 0.7862], ["Ho", 0.7328, 0.1912, 0.3094], ["O", 0.3378, 0.5785, 0.8305], ["O", 0.3577, 0.3768, 0.2782], ["Ho", 0.8057, 0.2965, 0.0513], ["Ho", 0.9596, 0.0255, 0.9442], ["N", 0.4189, 0.7494, 0.3821], ["O", 0.0906, 0.1667, 0.9269], ["Al", 0.1638, 0.843, 0.6697], ["Al", 0.056, 0.0509, 0.6428], ["O", 0.9395, 0.3288, 0.4516], ["O", 0.3096, 0.8728, 0.6974], ["O", 0.3348, 0.2663, 0.0708], ["O", 0.6654, 0.1869, 0.1263], ["O", 0.7833, 0.1453, 0.4834], ["Ho", 0.3975, 0.3632, 0.4624], ["O", 0.7185, 0.8013, 0.4862], ["Al", 0.4354, 0.5249, 0.71], ["O", 0.5409, 0.9582, 0.5153], ["Ho", 0.5874, 0.8286, 0.3567], ["O", 0.3397, 0.4226, 0.6493], ["O", 0.4058, 0.1877, 0.5658], ["Ho", 0.5539, 0.7884, 0.9733], ["O", 0.3114, 0.1277, 0.7863], ["O", 0.8345, 0.4713, 0.6951], ["O", 0.0508, 0.45, 0.3144], ["Ho", 0.4658, 0.1357, 0.8929], ["N", 0.5897, 0.6073, 0.9801], ["Ho", 0.3175, 0.4342, 0.9665], ["O", 0.8182, 0.147, 0.8876], ["N", 0.9996, 0.065, 0.4106], ["Al", 0.0955, 0.316, 0.9325], ["N", 0.167, 0.1258, 0.253], ["Al", 0.9119, 0.8511, 0.701], ["O", 0.8433, 0.6834, 0.0166], ["O", 0.1728, 0.7368, 0.7851], ["O", 0.8712, 0.71, 0.6672], ["O", 0.1961, 0.3097, 0.4697], ["O", 0.1154, 0.9879, 0.7743], ["Al", 0.8203, 0.8054, 0.926], ["Al", 0.636, 0.4793, 0.3191], ["Ho", 0.2445, 0.2559, 0.6549], ["Al", 0.3004, 0.8313, 0.3138], ["O", 0.4066, 0.6676, 0.6506], ["Al", 0.201, 0.0733, 0.8647], ["N", 0.9802, 0.1902, 0.6573], ["N", 0.2817, 0.8658, 0.1555], ["Ho", 0.87, 0.3063, 0.7761], ["O", 0.5523, 0.2299, 0.3689], ["O", 0.1407, 0.4037, 0.0551], ["Ho", 0.0846, 0.6545, 0.4133], ["Ho", 0.7067, 0.4187, 0.5561], ["Al", 0.1596, 0.0715, 0.4069], ["O", 0.9529, 0.3621, 0.9414], ["N", 0.9532, 0.8411, 0.8574], ["Al", 0.799, 0.6824, 0.4113], ["N", 0.9051, 0.2337, 0.214], ["O", 0.1856, 0.3672, 0.8213]]}, "run_times": ["r²SCAN and HSE06 on the channel's crystal in our DFT code (4 atoms): 11 s on 16 vCPUs (Intel Xeon).", "melt, quench and vibrations of the glass with PET-MAD, 6 runs (115 atoms): 997 to 1,130 s each on 4 vCPUs (Intel Xeon).", "r²SCAN relaxation of the glass in our DFT code, 6 runs (115 atoms): 181 to 377 s each on 16 vCPUs (AMD EPYC).", "levels of the glass in our DFT code, once with HSE06 and twice with dielectric-dependent PBE0, 6 runs (115 atoms): 211 to 402 s each on 16 vCPUs (AMD EPYC).", "melt and quench of the insulator on the channel with PET-MAD, 10 runs (291 atoms): 711 to 1,648 s each on 16 vCPUs (AMD EPYC, Intel Xeon).", "r²SCAN relaxation of the stack in our DFT code, 10 runs (381 atoms): 417 to 1,278 s each on 16 vCPUs (AMD EPYC, Intel Xeon)."]}